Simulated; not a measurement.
{"formula": "C17H17ClIN3O", "space_group": "Cc", "property": "band gap", "method": {"name": "HSE06, without phonons or spin–orbit coupling, but for the values that name the coupling", "program": "dft", "known_error": ""}, "notes": ["HSE06's band edges were sought on its k-mesh, at points where the ground state's bands lie at or near their edges, and where its own levels pointed to a narrower gap. So a place that symmetry doesn't fix is usually taken from those bands, and is only rough.", "The change that spin–orbit coupling makes to the gap is from HSE06 made self-consistent with it.", "Coordinates of k are in the reciprocal axes of the conventional cell."], "caution": "The crystal's structure or ground state is in some doubt; see the notes after the results.", "structure": {"cell": {"a": 11.208, "b": 18.67, "c": 9.362, "beta": 115.14}, "sites": [["C", "4a", 0.0236, 0.0182, 0.0144], ["C", "4a", -0.0042, 0.4213, 0.2898], ["C", "4a", 0.1035, 0.1342, 0.9802], ["C", "4a", 0.1148, 0.0601, 0.9875], ["C", "4a", 0.1231, 0.171, 0.4941], ["C", "4a", 0.16, 0.4576, 0.1843], ["C", "4a", 0.1713, 0.1768, 0.6569], ["C", "4a", 0.1941, 0.1362, 0.4238], ["C", "4a", 0.2428, 0.4187, 0.1403], ["C", "4a", 0.2839, 0.2874, 0.1335], ["C", "4a", 0.2924, 0.1463, 0.751], ["C", "4a", 0.3407, 0.4413, 0.0822], ["C", "4a", 0.3157, 0.1065, 0.5196], ["C", "4a", 0.3653, 0.1111, 0.6834], ["C", "4a", 0.4089, 0.3736, 0.528], ["C", "4a", 0.4213, 0.448, 0.5357], ["C", "4a", 0.5, 0.3327, 0.5], ["H", "4a", 0.0339, 0.0395, 0.5187], ["H", "4a", 0.0316, 0.3992, 0.4089], ["H", "4a", 0.1766, 0.1657, 0.9621], ["H", "4a", 0.1957, 0.0343, 0.9733], ["H", "4a", 0.1418, 0.4856, 0.6869], ["H", "4a", 0.116, 0.2068, 0.7077], ["H", "4a", 0.1552, 0.1322, 0.2966], ["H", "4a", 0.2621, 0.2412, 0.1885], ["H", "4a", 0.2453, 0.2808, 0.0057], ["H", "4a", 0.3211, 0.4148, 0.9695], ["H", "4a", 0.3291, 0.3491, 0.5468], ["H", "4a", 0.3329, 0.1507, 0.8787], ["H", "4a", 0.3899, 0.2957, 0.1842], ["H", "4a", 0.3722, 0.0809, 0.464], ["H", "4a", 0.4402, 0.4266, 0.169], ["H", "4a", 0.4911, 0.2747, 0.4957], ["H", "4a", 0.4902, 0.0202, 0.7963], ["O", "4a", 0.3274, 0.4835, 0.5647], ["N", "4a", 0.0961, 0.4082, 0.2314], ["N", "4a", 0.1319, 0.3421, 0.2198], ["N", "4a", 0.2213, 0.3496, 0.1646], ["I", "4a", 0.0168, 0.3654, 0.7341], ["Cl", "4a", -0.0298, 0.2081, 0.3778]], "relaxed_in": "r²SCAN+rVV10", "starting_structure": "a measured one from the Crystallography Open Database"}, "values": {"band_gap_eV": 3.61, "gap_type": "indirect, but nearly direct", "valence_top_at": "Γ", "conduction_bottom_at": "near k = (0.25, 0.08, −0.53)", "least_direct_gap_eV": 3.63, "least_direct_gap_at": "zone-boundary point k = (0, 1, 0)", "band_gap_with_spin_orbit_eV": 3.35, "least_direct_gap_with_spin_orbit_eV": 3.37}, "ground_state": {"method": "r²SCAN+rVV10", "program": "dft", "energy_above_hull_meV_per_atom": 277, "band_gap_eV": 2.77, "band_gap_with_spin_orbit_eV": 2.53, "magnetic_order": "none"}, "notes_on_the_results": {"notes": ["The remaining notes are on the crystal's structure and ground state.", "The crystal's relaxation moved far from the starting structure.", "Its volume ends 6% smaller than in the measured structure from which it began. The calculation leaves out thermal and zero-point expansion."]}, "run_times": {"this_property": ["HSE06 single point with band energies, 2 runs (80 atoms, bands at 4 k-points): 41 s (6 k-points) and 97 s (12 k-points) on 32 vCPUs (Intel Xeon).", "HSE06+SOC single point with band energies (80 atoms, 6 k-points, bands at 4 k-points): 9.7 min on 32 vCPUs (Intel Xeon).", "Together these used 6.4 vCPU-hours."]}}